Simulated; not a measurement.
{"formula": "CdS", "space_group": "P6_3mc", "property": "the elastic constants, and the bulk, shear and Young's moduli", "method": {"name": "small strains, starting from the crystal as relaxed in optB88-vdW", "program": "VASP 6.6.1", "run_in": "optB88-vdW", "as_run": ["VASP strained the relaxed crystal, in optB88-vdW."], "in_general": "The cell is strained slightly along each independent direction, its atoms are relaxed, and the elastic constants are read from the stresses, in the ground state's own method and magnetic order. The moduli are Hill's means for a dense polycrystal at 0 K. They say how a perfect crystal gives at first, and nothing of when it yields or breaks. Our DFT code, VASP or ABINIT gives the forces and stresses, and our own scripts fit the constants to them. Outside our DFT code they also relax the atoms, and they correct VASP's stress for its cutoff."}, "notes": ["VASP strained the relaxed crystal, in optB88-vdW."], "values": {"bulk_modulus_in_GPa": 56, "shear_modulus_in_GPa": 15, "Young's_modulus_in_GPa": 42}, "structure": {"cell": {"a": 4.178, "c": 6.811}, "sites": [["Cd", "2b", "1/3", "2/3", 0], ["S", "2b", "1/3", "2/3", 0.3759]], "relaxed_in": "optB88-vdW", "starting_structure": "a measured one from the Crystallography Open Database"}, "notes_on_the_results": {"notes": ["Elastic constants in GPa (atoms relaxed under strains of about 1%, x along a and y in the plane of a and b): C₁₁ = 77.7, C₁₂ = 48.5, C₁₃ = 41.3, C₃₃ = 87.4, C₄₄ = 13.3.", "A polycrystal, by Hill's mean: bulk modulus 56.1 GPa, shear modulus 15.4 GPa, Young's modulus 42.2 GPa, Poisson's ratio 0.37."]}, "run_times": {"this_calculation": ["The learned potential PET-OMat, finite-difference Hessian to precondition DFT's relaxation, 5 runs (4 atoms): 10 to 11 s each on 4 vCPUs (AMD EPYC), summing to 51 s.", "VASP, optB88-vdW relaxation in a fixed cell for the elastic constants, 5 runs (4 atoms, 245 k-points): from 34 s (1 step) to 1.8 min (3 steps) on 16 vCPUs, summing to 5.7 min.", "Together these used 95 vCPU-minutes."]}}